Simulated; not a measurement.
{"formula": "LaInBi2", "space_group": "P4/mmm", "property": "band gap", "method": {"name": "HSE06, without phonons or spin–orbit coupling", "program": "dft", "known_error": "In our tests HSE06 closed several narrow gaps, of up to 0.3 eV, and an optical one of 0.75 eV. A zero can also be false where the real crystal has a lower symmetry."}, "values": {"band_gap_eV": 0.0, "band_gap_with_spin_orbit_eV": null}, "structure": {"cell": {"a": 5.07, "c": 4.601}, "sites": [["La", "1a", 0, 0, 0], ["In", "1c", 0.5, 0.5, 0], ["Bi", "2e", 0, 0.5, 0.5]], "relaxed_in": "r²SCAN+rVV10", "starting_structure": "a calculated one from the Alexandria database"}, "ground_state": {"method": "r²SCAN+rVV10", "program": "dft", "energy_above_hull_meV_per_atom": 30, "band_gap_eV": 0.0, "band_gap_with_spin_orbit_eV": 0.0, "magnetic_order": "none"}, "notes_on_the_results": {"notes": ["HSE06 with spin–orbit coupling wasn't run, since so plain a metal would have no gap with it either.", "The remaining notes are on the crystal's structure and ground state.", "Another structure of this formula, one built by analogy with a form of LaGaBi₂, in space group P6/mmm, lies 22 meV per atom below the crystal."]}, "run_times": {"this_property": ["HSE06 single point with band energies (4 atoms, 128 k-points, bands at 5 k-points): 14 s on 16 vCPUs (AMD EPYC)."]}}